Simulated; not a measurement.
{"step": "SiH3OC(CF3)(CHC(CF3)(O))* → hfac* + SiH3*", "abbreviations": {"hfac": "hexafluoroacetylacetonate, C5HO2F6"}, "face": "Ir(100)", "about": "Part of a network of reactions for the thermal atomic layer deposition of Ir on itself. The slab was cut from the crystal at rev-vdW-DF2's lattice (a = 3.859 Å), and is 7.7 Å thick, with its lowest 60% of atoms held. In rev-vdW-DF2 its surface energy is 22% above that of the lowest face that was tried, (111). In rev-vdW-DF2's tests of this slab with Cl, CO and an adatom, a finer k-mesh than the energies' moved an energy of adsorption by up to 0.009 eV (0.5%), a wider cell (where the site was the same) by 0.02 eV (0.9%), and more held layers by 0.06 eV (3.3%), where the percentages are of those energies' mean size. This face is as it was cut. A real clean Ir(100) takes on a denser, nearly hexagonal top layer, which many adsorbates undo, and which wasn't calculated.", "method": "Plane-wave PAW DFT in our DFT code. rev-vdW-DF2 made the structures and vibrations, from starts that learned potentials proposed, and r²SCAN+rVV10, optB88-vdW and RPBE are single points on those structures. optB88-vdW is close kin to rev-vdW-DF2, so their agreement shows little, and RPBE has no dispersion, so it binds large fragments too weakly. A star marks what is adsorbed. Each fragment is alone in its cell on a clean face, where a film that grows is crowded and rough. Energies are electronic, with no zero-point energy unless they say so. The slab is Ir125, with its lowest 75 atoms held, in a cell of 1.86 nm² by 30 Å, with a dipole correction. Its k-mesh is 2×2 shifted for structures and 3×3 shifted for energies, which are extrapolated from a Gaussian smearing of 0.2 eV. Each energy had a search for lower electronic states. rev-vdW-DF2's also tested for a magnet, and the other methods have spin only where it found one. Reactants and products are each at their lowest found, and apart, from runs that aren't among those timed here. For a metal complex that any cycle doses, a whole silane, H2, O2, O3 and N2O, that is only among the forms in which it lands from the gas.", "search": "The learned potential PET-MAD began 36 scans and 80 guesses with the bonds half made, and refined the lowest.", "known_errors": ["Against 9 binding energies of H, O and small molecules on Ru, Rh and Ir, derived from measurements, the mean absolute error was 0.33 eV (29% of the mean size) in rev-vdW-DF2, 0.49 (43%) in r²SCAN+rVV10, 0.33 (29%) in optB88-vdW and 0.29 (25%) in RPBE. In rev-vdW-DF2, all of them were too strong. RPBE's error is mostly that of NH₃ and two alkanes, which it binds too weakly or not at all. In rev-vdW-DF2, 7 differences between them of over 0.2 eV (0.61 on average) were 25% off, and 100% had the right sign. So rev-vdW-DF2 missed our pass mark (0.2 eV and 25%, with differences under 50% off and 85% right in sign). Trends between faces are barely tested. No measured case had a halogen, a precursor or a large ligand, or was on Mo or a compound.", "A random 162 steps were searched again on PET-MAD alone, about three times as hard and from another seed. In rev-vdW-DF2 its top was over 0.1 eV lower (about 14% of a typical barrier) in 24, and that much higher in 11. Only 10 of the lower ones were converged saddles that lead to the products, and those were at most 0.5 eV lower.", "As a test of the program alone, VASP made r²SCAN+rVV10 single points on the same structures for 1099 steps of smaller fragments without spin. Its barriers differed from our DFT code's by a mean 0.004 eV (0.6% of their mean size), and by at most 0.03."], "outcome": "Its barrier is unknown, which doesn't show that the step is slow. The search with the potential found no path from these reactants to these products.", "notes": ["SiH3OC(CF3)(CHC(CF3)(O))* has no energy, as it relaxed to hfac* + SiH* + 2 H*.", "SiH3* has no energy, as it relaxed to SiH* + 2 H*.", "Whatever has over nine atoms other than H is in a wider cell than the rest. Each energy is taken against its own cell's clean slab."], "run_times": ["a search for a fragment's poses with the learned potential PET-MAD (143 atoms): 2,106 s on 16 vCPUs (Intel Xeon).", "a search for a step's saddles with the learned potential PET-MAD (143 atoms): 2,900 s on 16 vCPUs (AMD EPYC)."]}